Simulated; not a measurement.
{"material": "Pm-3m LuMg(100) on I4/mmm ZrAl₃(001)", "family": "joints between two conductors", "design": {"substrate": "ZrAl3", "film": "LuMg", "fit": 1}, "method": "One abrupt interface between two stoichiometric slabs in vacuum, at 0 K, with the film strained to the substrate. Indices are on the axes of each space group's standard setting. Each crystal was relaxed beforehand in r²SCAN+rVV10 in VASP. The learned potential PET-MAD ranked its faces and endings, and with D3 chose the arrangement, and but for magnetic metals and some other magnets set the film's thinning and inner displacements and each slab's far face, which DFT holds as they are. r²SCAN+rVV10 in our DFT code (PAW, 480 eV, dipole correction) relaxed up to 6 Å on each side of the interface, and the same atoms of each slab alone, for up to three pairs of endings. The values are those of the pair with the highest work of separation less the cost of its two cuts, which is the potential's less what the bare slabs gain in DFT.", "check_against_measurements": {"summary": "The works were compared with published values for 30 pairs. The 6 pairs of solid elements, whose values rest on estimated surface energies, were 0.27 J/m² off (root mean square), but the 24 of a metal on a carbide, nitride or boride, mostly measured as liquid drops and then raised by 28% (the median by which the solid metals' calculated surface energies exceed their liquids' measured surface tensions), were 1.3 J/m² too high on average, and their differences hardly beat predicting none (1.15 against 1.26 J/m²). The work functions of 41 faces, nearly all of elements, were 0.31 eV off, and 0.11 eV too low on average. Works between other compounds, and the distance, are unchecked. About a fifth of the library was added after this comparison: most of its magnets, ordered alloys and semimetals, every crystal of over 24 atoms, and those with Pr, Nd or a noble gas.", "properties": {"work of separation": {"bar": "missed, with an error in a change of 1.18 J/m², against a bar of 0.45 and 1.44 for predicting no change", "least_change_taken_as_resolved": "1.45 J/m²"}, "contact potential": {"bar": "missed, with an error in a change of 0.41 eV, against a bar of 0.30 and 0.82 for predicting no change", "least_change_taken_as_resolved": "0.45 eV"}}}, "known_limit": "Where our DFT code holds a lanthanide's 4f shell in the core, it uses pslibrary's PAW files with an added f projector. That projector was set by agreement with VASP, so a repeat in VASP isn't wholly independent.", "warnings": ["The 4f electrons of Lu are held in the core, as for a trivalent atom, by pslibrary's PAW files with an added f projector that was set by agreement with VASP.", "Nothing tests how far the two crystals would react in time, or whether this interface could be grown. Other faces, endings or oxygen contents can give very different values."], "substrate": {"formula": "ZrAl3", "space_group": "I4/mmm", "lattice_lengths_A": [3.994, 3.994, 17.179], "face": "(001)", "cells_in_the_ending": 1, "outer_planes_before_relaxing": "Al₂, ZrAl at 2.2 Å", "on_the_relaxed_bare_face": "each element's outermost atom lies at a depth of 0.0 Å for Al and 2.1 Å for Zr", "bare_work_function_eV": 4.23}, "film": {"formula": "LuMg", "space_group": "Pm-3m", "lattice_lengths_A": [3.71, 3.71, 3.71], "face": "(100)", "cells_in_the_ending": 1, "outer_planes_before_relaxing": "Lu, Mg at 1.9 Å", "on_the_relaxed_bare_face": "each element's outermost atom lies at a depth of 0.0 Å for Lu and 1.7 Å for Mg", "note": "The lattice lengths are the unstrained crystal's, and the bare levels the strained film's.", "bare_work_function_eV": 3.22}, "fit": "9 cells of LuMg(100) on 8 of ZrAl₃(001), with [001] along [1-10], in 127.6 Å² and 200 atoms; the film is strained by +1.5% and +1.5% in the plane and −1.4% along its normal", "values": {"work_of_separation_J_per_m2": 2.72, "shortest_distance_across_A": 2.86, "contact_potential_eV": -1.01}, "standard_errors": {}, "definitions": {"work_of_separation_J_per_m2": "The energy to part the interface into two relaxed slabs, with the film still strained.", "shortest_distance_across_A": "The shortest distance between an atom of the substrate and one of the film.", "contact_potential_eV": "The film's work function less the substrate's, on the bare faces that join."}, "search": ["the learned potential PET-MAD, with D3's dispersion, relaxed 32 placings of 4 pairs of endings, and has a work of separation of 2.87 J/m² for this one", "ZrAl₃ ends, before relaxing and in one cell of its face, in Al₂, ZrAl at 2.2 Å", "LuMg ends, before relaxing and in one cell of its face, in Lu, Mg at 1.9 Å"], "other_endings": ["in the same DFT with ZrAl₃ ending in ZrAl, Al₂ at 2.2 Å, which ranks 0.45 J/m² behind: contact potential −1.04 eV and work of separation 2.30 J/m², with a bare work function of 4.26 eV for ZrAl₃ and Lu–Al nearest across (its joined cell's furthest atom, of Al, moved 0.65 Å)", "in the same DFT with LuMg ending in Mg, Lu at 1.9 Å, which ranks 0.84 J/m² behind: contact potential −0.66 eV and work of separation 1.88 J/m², with a bare work function of 3.57 eV for LuMg and Mg–Al nearest across (its joined cell's furthest atom, of Lu, moved 1.34 Å; less sure, for a rearranged joined cell and a slab that may have changed form)"], "bonding": "shortest distance across 2.86 Å (Lu–Al, the film's atom first); contacts within 1.17 times their covalent radii and 0.7 Å of both atoms' shortest: Lu–Al 28.2 per nm² at 2.86–3.48 Å", "structure": {"cell_A": [[7.988, 7.988, 0.0], [-7.988, 7.988, 0.0], [0.0, 0.0, 43.2]], "symbols": "Al Zr Al Al Zr Al Al Al Al Zr Al Al Zr Al Al Al Al Zr Al Al Zr Al Al Al Al Zr Al Al Zr Al Al Al Al Zr Al Al Zr Al Al Al Al Zr Al Al Zr Al Al Al Al Zr Al Al Zr Al Al Al Al Zr Al Al Zr Al Al Al Al Zr Al Al Zr Al Al Al Al Zr Al Al Zr Al Al Al Al Zr Al Al Zr Al Al Al Al Zr Al Al Zr Al Al Al Al Zr Al Al Zr Al Al Al Al Zr Al Al Zr Al Al Al Al Zr Al Al Zr Al Al Al Al Zr Al Al Zr Al Al Al Mg Lu Mg Lu Mg Lu Mg Lu Mg Lu Mg Lu Mg Lu Mg Lu Mg Lu Mg Lu Mg Lu Mg Lu Mg Lu Mg Lu Mg Lu Mg Lu Mg Lu Mg Lu Mg Lu Mg Lu Mg Lu Mg Lu Mg Lu Mg Lu Mg Lu Mg Lu Mg Lu Mg Lu Mg Lu Mg Lu Mg Lu Mg Lu Mg Lu Mg Lu Mg Lu Mg Lu", "substrate_atoms": 128, "positions_from_the_learned_potential_A": [[-2.0, 5.99, 6.62], [-0.0, 7.99, 6.79], [-2.0, 7.99, 8.75], [0.0, 5.99, 8.75], [0.0, 7.99, 10.76], [-1.99, 5.99, 10.93], [-2.0, 7.99, 13.02], [-0.0, 5.99, 13.02], [-3.99, 3.99, 15.16], [-2.0, 5.99, 15.28], [0.0, 5.96, 17.36], [-2.0, 7.95, 17.3], [-1.99, 5.99, 19.46], [0.0, 7.98, 19.41], [-0.0, 6.11, 21.8], [-1.9, 8.16, 21.52], [-2.0, 9.99, 6.62], [-0.0, 11.98, 6.79], [-2.0, 11.98, 8.75], [0.0, 9.98, 8.75], [0.0, 11.98, 10.76], [-1.99, 9.98, 10.93], [-2.0, 11.98, 13.02], [-0.0, 9.98, 13.02], [-3.99, 7.99, 15.16], [-2.0, 9.98, 15.28], [-0.0, 9.96, 17.25], [-2.03, 11.98, 17.25], [-2.02, 9.96, 19.22], [0.0, 11.98, 19.28], [0.01, 10.09, 21.28], [-1.89, 11.98, 21.3], [1.99, 2.0, 6.62], [-4.0, 11.98, 6.79], [2.0, 3.99, 8.75], [-3.99, 9.98, 8.75], [-3.99, 11.98, 10.76], [-5.99, 9.98, 10.93], [2.0, 3.99, 13.02], [-3.99, 9.98, 13.02], [0.0, 0.0, 15.16], [2.0, 2.0, 15.28], [-4.03, 9.98, 17.3], [1.97, 3.99, 17.36], [2.0, 2.0, 19.47], [-3.99, 11.98, 19.42], [-3.82, 10.07, 21.55], [2.11, 4.0, 21.8], [1.99, 5.99, 6.62], [3.99, 7.99, 6.79], [2.0, 7.99, 8.75], [3.99, 5.99, 8.75], [4.0, 7.99, 10.76], [2.0, 5.99, 10.93], [2.0, 7.99, 13.02], [3.99, 5.99, 13.02], [0.0, 3.99, 15.16], [2.0, 5.99, 15.28], [3.96, 5.99, 17.3], [2.0, 7.95, 17.3], [2.0, 5.99, 19.47], [4.0, 7.99, 19.53], [4.17, 5.9, 21.54], [1.91, 8.16, 21.53], [1.99, 9.99, 6.62], [3.99, 11.98, 6.79], [2.0, 11.98, 8.75], [3.99, 9.98, 8.75], [-3.99, 3.99, 10.76], [2.0, 9.98, 10.93], [2.0, 11.98, 13.02], [3.99, 9.98, 13.02], [0.0, 7.99, 15.16], [2.0, 9.98, 15.28], [4.03, 9.98, 17.3], [2.02, 11.98, 17.25], [2.02, 9.96, 19.21], [-3.99, 3.99, 19.39], [3.82, 10.08, 21.52], [1.9, 11.98, 21.26], [1.99, 13.98, 6.62], [-4.0, 7.99, 6.79], [-5.99, 7.99, 8.75], [-3.99, 5.99, 8.75], [-3.99, 7.99, 10.76], [-5.99, 5.99, 10.93], [-5.99, 7.99, 13.02], [-3.99, 5.99, 13.02], [0.0, 11.98, 15.16], [2.0, 13.98, 15.28], [-3.96, 5.99, 17.3], [-5.99, 8.03, 17.3], [-5.96, 6.02, 19.21], [-3.99, 7.99, 19.53], [-4.16, 5.89, 21.52], [-6.08, 7.81, 21.54], [5.99, 5.99, 6.62], [-0.0, 15.97, 6.79], [5.99, 7.99, 8.75], [0.0, 13.98, 8.75], [-7.98, 7.99, 10.76], [-1.99, 13.98, 10.93], [5.99, 7.99, 13.02], [-0.0, 13.98, 13.02], [3.99, 3.99, 15.16], [5.99, 5.99, 15.28], [-0.0, 14.01, 17.25], [5.99, 8.02, 17.3], [5.97, 6.01, 19.22], [-7.98, 7.99, 19.4], [0.01, 13.87, 21.28], [6.09, 7.81, 21.52], [5.99, 9.99, 6.62], [-0.0, 3.99, 6.79], [-2.0, 3.99, 8.75], [0.0, 2.0, 8.75], [0.0, 3.99, 10.76], [-1.99, 2.0, 10.93], [-2.0, 3.99, 13.02], [-0.0, 2.0, 13.02], [3.99, 7.99, 15.16], [5.99, 9.98, 15.28], [0.0, 2.02, 17.36], [-1.97, 3.99, 17.36], [-1.99, 2.0, 19.47], [0.0, 3.99, 19.65], [-0.01, 1.88, 21.8], [-2.12, 3.99, 21.79], [-2.7, 9.32, 36.58], [-5.37, 9.32, 34.72], [-2.7, 9.32, 32.9], [-5.37, 9.32, 31.11], [-2.7, 9.32, 29.28], [-5.35, 9.31, 27.5], [-2.8, 9.23, 25.59], [-5.62, 9.6, 23.8], [-0.04, 11.98, 36.58], [-2.7, 11.98, 34.72], [-0.04, 11.98, 32.9], [-2.7, 11.98, 31.11], [-0.04, 11.98, 29.28], [-2.66, 11.98, 27.43], [-0.04, 11.98, 25.43], [-3.08, 11.99, 23.92], [-5.37, 6.66, 36.58], [-0.04, 14.65, 34.72], [-5.36, 6.66, 32.9], [-0.04, 14.65, 31.11], [-5.37, 6.66, 29.28], [-0.04, 14.6, 27.43], [-5.27, 6.76, 25.58], [-0.03, 15.02, 23.91], [-0.04, 6.66, 36.58], [-2.7, 6.66, 34.72], [-0.04, 6.66, 32.9], [-2.7, 6.66, 31.11], [-0.04, 6.66, 29.28], [-2.72, 6.68, 27.49], [-0.03, 6.56, 25.91], [-2.42, 6.39, 23.79], [2.62, 9.32, 36.58], [-0.04, 9.32, 34.72], [2.62, 9.32, 32.9], [-0.04, 9.32, 31.11], [2.62, 9.32, 29.28], [-0.04, 9.36, 27.42], [2.72, 9.24, 25.59], [-0.03, 8.93, 23.91], [-2.7, 3.99, 36.58], [2.62, 11.98, 34.72], [-2.7, 4.0, 32.9], [2.62, 11.98, 31.11], [-2.7, 4.0, 29.28], [2.58, 11.98, 27.42], [-2.61, 4.0, 25.9], [3.0, 11.99, 23.9], [2.62, 3.99, 36.58], [-0.04, 4.0, 34.72], [2.62, 4.0, 32.9], [-0.04, 4.0, 31.11], [2.62, 4.0, 29.28], [-0.05, 3.99, 27.64], [2.53, 4.0, 25.92], [-0.02, 4.0, 24.06], [5.28, 6.66, 36.58], [2.62, 6.66, 34.72], [5.29, 6.66, 32.9], [2.62, 6.66, 31.11], [5.28, 6.66, 29.28], [2.64, 6.69, 27.5], [5.2, 6.75, 25.61], [2.38, 6.4, 23.8], [-0.04, 1.33, 36.58], [5.29, 9.32, 34.72], [-0.04, 1.33, 32.9], [5.28, 9.32, 31.11], [-0.04, 1.33, 29.28], [5.26, 9.3, 27.5], [-0.03, 1.42, 25.91], [5.56, 9.58, 23.79]], "relaxed_positions_A": [[-2.0, 5.99, 6.62], [-0.0, 7.99, 6.79], [-2.0, 7.99, 8.75], [0.0, 5.99, 8.75], [0.0, 7.99, 10.76], [-1.99, 5.99, 10.93], [-2.0, 7.99, 13.02], [0.0, 5.99, 13.02], [-3.99, 3.99, 15.16], [-2.0, 5.99, 15.28], [-0.0, 5.97, 17.37], [-2.0, 7.96, 17.32], [-1.99, 5.98, 19.48], [-0.0, 7.99, 19.43], [-0.01, 6.11, 21.82], [-1.91, 8.15, 21.54], [-2.0, 9.99, 6.62], [-0.0, 11.98, 6.79], [-2.0, 11.98, 8.75], [0.0, 9.98, 8.75], [0.0, 11.98, 10.76], [-1.99, 9.98, 10.93], [-2.0, 11.98, 13.02], [0.0, 9.98, 13.02], [-3.99, 7.99, 15.16], [-2.0, 9.98, 15.28], [-0.0, 9.96, 17.27], [-2.02, 11.98, 17.27], [-2.01, 9.97, 19.26], [-0.0, 11.98, 19.29], [0.0, 10.08, 21.33], [-1.9, 11.98, 21.34], [1.99, 2.0, 6.62], [-4.0, 11.98, 6.79], [2.0, 3.99, 8.75], [-3.99, 9.98, 8.75], [-3.99, 11.98, 10.76], [-5.99, 9.98, 10.93], [2.0, 3.99, 13.02], [-3.99, 9.98, 13.02], [0.0, 0.0, 15.16], [2.0, 2.0, 15.28], [-4.03, 9.98, 17.32], [1.98, 3.99, 17.37], [1.99, 2.0, 19.48], [-3.99, 11.98, 19.43], [-3.84, 10.07, 21.56], [2.11, 3.99, 21.83], [1.99, 5.99, 6.62], [3.99, 7.99, 6.79], [2.0, 7.99, 8.75], [3.99, 5.99, 8.75], [4.0, 7.99, 10.76], [2.0, 5.99, 10.93], [2.0, 7.99, 13.02], [3.99, 5.99, 13.02], [0.0, 3.99, 15.16], [2.0, 5.99, 15.28], [3.96, 5.99, 17.32], [2.0, 7.95, 17.32], [1.99, 5.98, 19.48], [3.99, 7.99, 19.54], [4.15, 5.91, 21.56], [1.91, 8.15, 21.55], [1.99, 9.99, 6.62], [3.99, 11.98, 6.79], [2.0, 11.98, 8.75], [3.99, 9.98, 8.75], [-3.99, 3.99, 10.76], [2.0, 9.98, 10.93], [2.0, 11.98, 13.02], [3.99, 9.98, 13.02], [0.0, 7.99, 15.16], [2.0, 9.98, 15.28], [4.03, 9.98, 17.32], [2.02, 11.98, 17.26], [2.01, 9.97, 19.25], [-4.0, 3.99, 19.42], [3.83, 10.08, 21.54], [1.91, 11.98, 21.31], [1.99, 13.98, 6.62], [-4.0, 7.99, 6.79], [-5.99, 7.99, 8.75], [-3.99, 5.99, 8.75], [-3.99, 7.99, 10.76], [-5.99, 5.99, 10.93], [-5.99, 7.99, 13.02], [-3.99, 5.99, 13.02], [0.0, 11.98, 15.16], [2.0, 13.98, 15.28], [-3.96, 5.99, 17.32], [-5.99, 8.02, 17.32], [-5.98, 6.01, 19.26], [-4.0, 7.99, 19.54], [-4.16, 5.9, 21.54], [-6.08, 7.83, 21.55], [5.99, 5.99, 6.62], [-0.0, 15.97, 6.79], [5.99, 7.99, 8.75], [0.0, 13.98, 8.75], [-7.98, 7.99, 10.76], [-1.99, 13.98, 10.93], [5.99, 7.99, 13.02], [0.0, 13.98, 13.02], [3.99, 3.99, 15.16], [5.99, 5.99, 15.28], [-0.0, 14.0, 17.27], [5.99, 8.02, 17.32], [5.98, 6.0, 19.26], [-7.99, 7.99, 19.43], [0.0, 13.89, 21.33], [6.08, 7.83, 21.54], [5.99, 9.99, 6.62], [-0.0, 3.99, 6.79], [-2.0, 3.99, 8.75], [0.0, 2.0, 8.75], [0.0, 3.99, 10.76], [-1.99, 2.0, 10.93], [-2.0, 3.99, 13.02], [0.0, 2.0, 13.02], [3.99, 7.99, 15.16], [5.99, 9.98, 15.28], [-0.0, 2.02, 17.37], [-1.98, 3.99, 17.37], [-1.99, 2.0, 19.48], [-0.0, 3.99, 19.71], [-0.01, 1.88, 21.82], [-2.12, 3.99, 21.82], [-2.69, 9.32, 36.6], [-5.35, 9.32, 34.74], [-2.69, 9.32, 32.91], [-5.35, 9.32, 31.12], [-2.69, 9.32, 29.3], [-5.32, 9.29, 27.52], [-2.77, 9.24, 25.62], [-5.62, 9.6, 23.82], [-0.02, 11.98, 36.6], [-2.69, 11.98, 34.74], [-0.02, 11.98, 32.91], [-2.69, 11.98, 31.12], [-0.02, 11.98, 29.3], [-2.64, 11.98, 27.42], [-0.03, 11.98, 25.39], [-3.14, 11.98, 23.93], [-5.35, 6.66, 36.6], [-0.02, 14.65, 34.74], [-5.35, 6.66, 32.91], [-0.02, 14.65, 31.12], [-5.35, 6.66, 29.3], [-0.02, 14.6, 27.41], [-5.26, 6.74, 25.61], [-0.02, 15.1, 23.92], [-0.02, 6.66, 36.6], [-2.69, 6.66, 34.74], [-0.02, 6.66, 32.91], [-2.69, 6.66, 31.12], [-0.02, 6.66, 29.3], [-2.71, 6.68, 27.52], [-0.02, 6.54, 25.96], [-2.4, 6.38, 23.82], [2.64, 9.32, 36.6], [-0.02, 9.32, 34.74], [2.64, 9.32, 32.91], [-0.02, 9.32, 31.12], [2.64, 9.32, 29.3], [-0.02, 9.37, 27.41], [2.73, 9.23, 25.61], [-0.02, 8.87, 23.92], [-2.69, 3.99, 36.6], [2.64, 11.98, 34.74], [-2.69, 4.0, 32.91], [2.64, 11.98, 31.12], [-2.69, 3.99, 29.3], [2.59, 11.98, 27.41], [-2.57, 3.99, 25.95], [3.09, 11.98, 23.92], [2.64, 3.99, 36.6], [-0.02, 3.99, 34.74], [2.64, 4.0, 32.91], [-0.02, 3.99, 31.12], [2.64, 3.99, 29.3], [-0.03, 3.99, 27.66], [2.53, 4.0, 25.96], [-0.02, 3.99, 24.1], [5.3, 6.66, 36.6], [2.64, 6.66, 34.74], [5.3, 6.66, 32.91], [2.64, 6.66, 31.12], [5.3, 6.66, 29.3], [2.66, 6.68, 27.52], [5.22, 6.74, 25.62], [2.37, 6.38, 23.82], [-0.02, 1.33, 36.6], [5.3, 9.32, 34.74], [-0.02, 1.33, 32.91], [5.3, 9.32, 31.12], [-0.02, 1.33, 29.3], [5.28, 9.3, 27.52], [-0.02, 1.45, 25.96], [5.59, 9.6, 23.82]], "largest_force_eV_per_A": 0.033}, "run_times": ["structure search with the learned potential PET-MAD and D3 (200 atoms): 274 s on 16 vCPUs (AMD EPYC).", "r²SCAN+rVV10 relaxation of a slab in our DFT code, 5 runs (72 to 200 atoms): 139 to 2,880 s each on 16 vCPUs (AMD EPYC, Intel Xeon).", "r²SCAN+rVV10 single point of a slab in our DFT code, 3 runs (200 atoms): 941 to 1,119 s each on 60 vCPUs (AMD EPYC, Intel Xeon).", "r²SCAN+rVV10 relaxation of a slab in our DFT code, 2 runs (128 atoms): 152 to 236 s each on 16 vCPUs (AMD EPYC, Intel Xeon).", "r²SCAN+rVV10 single point of a slab in our DFT code, 2 runs (128 atoms): 49 to 116 s each on 16 vCPUs (AMD EPYC).", "r²SCAN+rVV10 single point of a slab in our DFT code, 2 runs (72 atoms): 188 to 360 s each on 16 vCPUs (AMD EPYC)."]}